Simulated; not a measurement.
{"material": "amorphous SiO₂/largely crystalline HfO₂ with an oxide layer of 50% Be and 50% Ti", "family": "dipole layers between amorphous silica and largely crystalline hafnia", "design": {"dopant": "Ti", "codopant": "Be", "share": 50}, "added_cations_1e14_per_cm2": {"Be": 3.63, "Ti": 3.63}, "method": "Learned potentials made this structure. NEP89 quenched the two films, and PET-MAD relaxed them, and then, with every mass set to 25 u, melted the middle of the stack at 5000 K, held it at 3200 K for 4.5 ps, cooled it to 1400 K in 9 ps and then to 100 K, and relaxed it. r²SCAN at 500 eV (PAW, Γ point, dipole correction) then relaxed it for up to 12 steps, towards 0.12 eV/Å. Atoms tagged 0 stayed where the potentials put them, and those tagged 2 moved as one body. The undoped stacks' and crystalline oxides' values were calculated beforehand in the DFT code, with the same PAW files. A threshold shift is the vacuum step of a blank, which is the same stack with a layer of HfO₂, less this stack's.", "check_against_measurements": "This method missed its check: for six elements, differences between mean shifts were 0.32 V off, where 0.25 was allowed and predicting no change gives 0.44. That supports a large change's direction, and not its size. The other quantities are unchecked. No measured shift was compared for Be. Measured with Ti alone, in other stacks: about +0.25 V for 1 nm of its oxide (Maeng et al., Applied Physics Letters 96, 082905, 2010).", "limits": "There is no silicon channel, gate metal or fixed charge, and the layer was put at the interface by hand. The potentials have no explicit long-range electrostatics. PET-MAD's energies favour large dipoles more than r²SCAN's do, so it probably exaggerates differences between layers. The slab's free faces can set its gap. The melt's height is fixed by an assumed volume for each oxide, which the added thickness mostly repeats.", "note": "This is one small glass. Its step scatters from glass to glass by 0.6 to 1.2 V, depending on the layer, so only the mean of many is a prediction. A state's shares are as the DFT code divides it among the atoms, and another division would give other shares.", "zero_of_the_shifts": "The blank only adds HfO₂ to HfO₂, which should shift nothing, yet its vacuum step lies 0.26 ± 0.05 V from that of the stack with no layer, for an unknown cause. So the zero of these shifts is unsure by about that much, and those from the blank were mostly more negative than the measured ones.", "threshold_shift_of_all_cells_V": {"mean": 0.081, "standard_error": 0.068, "cells": 128, "mean_from_the_stack_with_no_layer": 0.345}, "r2SCAN": {"vacuum_step_hafnia_less_silica_eV": -1.79, "slab_gap_eV": 3.318, "highest_filled_state_shares": {"Si": 0.03, "O": 0.94, "Hf": 0.01, "Be": 0.02, "Ti": 0.01}, "lowest_empty_state_shares": {"Si": 0.02, "O": 0.21, "Hf": 0.0, "Be": 0.0, "Ti": 0.77}, "threshold_shift_V": -0.292, "largest_force_left_eV_per_angstrom": 0.104, "dopants": {"Be": {"effective_coordination_number": 3.21, "oxygen_bond_angstrom": 1.582, "share_of_its_oxygens_on_Si": 0.33, "share_of_its_oxygens_on_Hf": 0.5}, "Ti": {"effective_coordination_number": 3.96, "oxygen_bond_angstrom": 1.854, "share_of_its_oxygens_on_Si": 0.25, "share_of_its_oxygens_on_Hf": 0.5}}, "Si_O_Si_bridges": 43, "oxygens_on_one_Si": 10, "O_O_bonds": 0}, "structure_from_the_learned_potentials": {"cell_angstrom": [10.5, 10.5, 28.0], "elements": "Si Si Si O O Si O Si O O O O O Si O Si O Si O O O Si O O Si O O O O O Si Si Si O Si Si O Si O O O O Si O Si O O O O O Si Si O O O Si Si O O O Si O O Si O O O O O O O O Hf O O O Hf O O O O O O O O O O O Hf Hf O O O O Hf O Hf Hf Hf Hf Hf O O O O Hf O Hf O Hf Hf O O O O Hf O O Hf O Hf Hf Hf O O Hf Hf O Hf Hf O O O O Hf O O O O O O O O O Be O O Ti O O O O Be Be Ti O O O O O Ti Be Ti O", "tags": "10000010011110101010001000001111110011000001101000111111111011110110100012221221221222211111122111212121121212221121112221122111221221211122122111111111111111111111", "positions_angstrom": [[6.203, 9.584, 11.899], [4.351, 6.326, 8.695], [2.448, 8.462, 7.846], [2.838, 4.144, 6.006], [7.627, 9.33, 5.148], [5.653, 1.527, 7.595], [4.835, 0.993, 8.88], [7.677, 0.293, 5.842], [6.146, 0.677, 6.276], [7.978, 0.864, 15.418], [9.102, 7.331, 12.034], [3.824, 6.256, 10.25], [4.595, 9.563, 11.752], [7.079, 5.138, 5.948], [9.267, 10.124, 11.859], [1.261, 4.443, 6.256], [2.39, 4.071, 10.118], [0.442, 7.311, 6.196], [6.889, 0.36, 11.128], [1.574, 8.473, 6.462], [0.241, 3.421, 5.454], [9.214, 2.897, 5.771], [1.396, 8.779, 14.745], [8.537, 1.519, 5.112], [8.112, 7.9, 5.778], [5.745, 7.101, 8.536], [7.882, 7.853, 7.399], [10.353, 6.924, 7.647], [2.214, 1.938, 8.51], [8.871, 2.177, 11.842], [0.196, 7.414, 9.182], [8.437, 0.805, 11.087], [7.597, 6.824, 11.432], [0.475, 6.294, 10.319], [7.291, 6.694, 8.388], [4.309, 4.074, 6.684], [6.622, 9.705, 13.436], [10.308, 2.939, 11.552], [3.362, 9.729, 8.194], [4.557, 2.524, 6.997], [8.149, 4.062, 5.387], [8.451, 0.153, 7.26], [8.473, 1.536, 8.129], [9.672, 8.506, 9.856], [3.236, 0.694, 8.98], [7.405, 5.312, 7.54], [1.504, 8.349, 9.121], [3.285, 7.091, 7.76], [7.002, 2.208, 8.198], [9.685, 7.836, 5.344], [3.572, 0.312, 11.925], [9.885, 8.706, 11.455], [7.888, 6.398, 9.863], [2.395, 5.371, 12.533], [7.064, 5.737, 12.419], [2.583, 4.592, 14.134], [4.814, 3.077, 12.77], [8.924, 1.01, 9.571], [0.265, 6.361, 14.013], [4.376, 4.826, 8.119], [3.286, 4.972, 11.089], [6.751, 8.195, 11.289], [4.557, 4.126, 11.549], [1.427, 3.317, 9.058], [0.984, 4.418, 7.875], [4.542, 1.56, 12.277], [7.897, 6.78, 17.151], [9.368, 2.627, 7.369], [0.114, 2.985, 9.947], [7.318, 6.586, 5.214], [1.026, 5.926, 5.618], [5.529, 4.662, 5.759], [1.114, 10.114, 18.749], [3.742, 6.465, 21.066], [6.229, 1.218, 22.825], [3.742, 9.964, 21.067], [8.994, 1.061, 17.191], [6.271, 6.465, 20.868], [1.024, 6.461, 20.889], [5.023, 4.759, 19.209], [6.228, 4.716, 22.822], [3.43, 1.211, 22.886], [2.105, 1.478, 18.488], [8.669, 8.212, 22.888], [0.984, 4.711, 22.845], [6.229, 8.221, 22.818], [8.998, 2.958, 21.074], [9.816, 2.929, 17.262], [6.479, 10.077, 18.8], [4.352, 8.217, 17.263], [5.227, 8.263, 19.05], [7.103, 3.003, 16.788], [7.81, 9.624, 17.301], [6.271, 9.972, 20.864], [2.281, 6.462, 22.469], [8.744, 3.373, 14.711], [3.815, 4.904, 17.273], [1.099, 6.336, 18.666], [10.116, 1.21, 21.368], [0.683, 3.021, 18.707], [7.522, 9.963, 22.453], [0.106, 8.185, 19.213], [1.025, 9.963, 20.888], [4.528, 3.0, 17.367], [2.022, 4.44, 18.057], [2.28, 2.96, 22.468], [2.821, 9.558, 17.794], [10.113, 4.709, 21.371], [10.356, 1.279, 14.983], [7.522, 6.462, 22.455], [2.28, 9.962, 22.469], [8.998, 9.96, 21.072], [10.239, 9.904, 17.335], [5.088, 1.16, 19.216], [6.273, 2.961, 20.866], [6.261, 3.015, 18.652], [3.321, 5.387, 15.332], [10.375, 4.824, 19.291], [7.521, 2.959, 22.454], [3.429, 8.212, 22.885], [4.86, 4.714, 21.349], [7.256, 9.454, 15.232], [6.708, 6.295, 18.83], [1.026, 2.956, 20.886], [3.744, 2.963, 21.07], [1.552, 1.838, 14.258], [3.728, 1.075, 17.347], [7.882, 8.13, 19.246], [4.859, 8.216, 21.347], [4.861, 1.214, 21.348], [8.942, 8.426, 15.168], [0.985, 8.213, 22.846], [8.668, 4.709, 22.886], [2.949, 6.806, 17.917], [10.114, 8.212, 21.37], [7.594, 1.288, 18.676], [10.252, 1.174, 19.241], [2.876, 1.27, 15.662], [0.985, 1.214, 22.845], [8.671, 1.208, 22.887], [0.819, 8.469, 12.152], [8.999, 6.462, 21.076], [3.428, 4.714, 22.883], [5.253, 10.153, 17.097], [6.569, 6.606, 16.034], [5.406, 6.235, 17.191], [0.983, 2.223, 12.342], [0.12, 7.676, 15.223], [10.113, 4.479, 12.085], [5.857, 8.047, 15.735], [2.804, 0.485, 10.515], [3.494, 3.29, 13.735], [6.841, 4.824, 13.641], [1.591, 9.248, 13.293], [8.998, 8.188, 17.803], [7.067, 5.39, 15.148], [0.1, 6.975, 17.015], [6.154, 3.45, 13.49], [1.285, 3.82, 14.649], [2.451, 0.045, 13.077], [0.327, 6.078, 12.194], [8.964, 1.846, 14.64], [8.21, 4.192, 16.121], [7.582, 4.575, 18.795]]}, "structure_after_r2SCAN": {"cell_angstrom": [10.5, 10.5, 28.0], "elements": "Si Si Si O O Si O Si O O O O O Si O Si O Si O O O Si O O Si O O O O O Si Si Si O Si Si O Si O O O O Si O Si O O O O O Si Si O O O Si Si O O O Si O O Si O O O O O O O O Hf O O O Hf O O O O O O O O O O O Hf Hf O O O O Hf O Hf Hf Hf Hf Hf O O O O Hf O Hf O Hf Hf O O O O Hf O O Hf O Hf Hf Hf O O Hf Hf O Hf Hf O O O O Hf O O O O O O O O O Be O O Ti O O O O Be Be Ti O O O O O Ti Be Ti O", "tags": "10000010011110101010001000001111110011000001101000111111111011110110100012221221221222211111122111212121121212221121112221122111221221211122122111111111111111111111", "positions_angstrom": [[6.171, 9.569, 11.754], [4.351, 6.326, 8.695], [2.448, 8.462, 7.846], [2.838, 4.144, 6.006], [7.627, 9.33, 5.148], [5.653, 1.527, 7.595], [4.825, 0.998, 8.874], [7.677, 0.293, 5.842], [6.146, 0.677, 6.276], [7.999, 0.895, 15.124], [9.106, 7.297, 12.008], [3.817, 6.245, 10.242], [4.567, 9.548, 11.566], [7.079, 5.138, 5.948], [9.222, 10.08, 11.852], [1.261, 4.443, 6.256], [2.388, 4.032, 10.09], [0.442, 7.311, 6.196], [6.889, 0.32, 10.973], [1.574, 8.473, 6.462], [0.241, 3.421, 5.454], [9.214, 2.897, 5.771], [1.509, 8.748, 14.685], [8.537, 1.519, 5.112], [8.112, 7.9, 5.778], [5.745, 7.101, 8.536], [7.882, 7.853, 7.399], [10.353, 6.924, 7.647], [2.193, 1.936, 8.444], [8.872, 2.117, 11.841], [0.201, 7.411, 9.172], [8.435, 0.761, 11.042], [7.605, 6.804, 11.397], [0.48, 6.276, 10.294], [7.291, 6.694, 8.388], [4.309, 4.074, 6.684], [6.536, 9.755, 13.289], [10.289, 2.909, 11.498], [3.362, 9.729, 8.194], [4.557, 2.524, 6.997], [8.149, 4.062, 5.387], [8.451, 0.153, 7.26], [8.473, 1.536, 8.129], [9.676, 8.494, 9.847], [3.222, 0.71, 8.938], [7.405, 5.312, 7.54], [1.508, 8.345, 9.122], [3.285, 7.091, 7.76], [7.002, 2.208, 8.198], [9.685, 7.836, 5.344], [3.583, 0.31, 11.845], [9.882, 8.68, 11.446], [7.913, 6.37, 9.843], [2.392, 5.341, 12.457], [7.054, 5.724, 12.38], [2.602, 4.594, 14.044], [4.831, 3.051, 12.713], [8.972, 0.997, 9.552], [0.3, 6.33, 13.951], [4.376, 4.826, 8.119], [3.296, 4.935, 11.039], [6.748, 8.163, 11.223], [4.573, 4.084, 11.478], [1.416, 3.299, 9.027], [0.984, 4.418, 7.875], [4.581, 1.524, 12.238], [7.86, 7.019, 16.977], [9.368, 2.627, 7.369], [0.091, 2.975, 9.901], [7.318, 6.586, 5.214], [1.026, 5.926, 5.618], [5.529, 4.662, 5.759], [1.112, 10.266, 18.549], [3.76, 6.61, 20.865], [6.248, 1.363, 22.624], [3.761, 10.109, 20.867], [8.949, 1.208, 16.932], [6.29, 6.61, 20.667], [1.043, 6.606, 20.688], [5.046, 4.884, 19.027], [6.247, 4.861, 22.621], [3.448, 1.356, 22.685], [2.106, 1.628, 18.277], [8.688, 8.358, 22.687], [1.002, 4.856, 22.644], [6.248, 8.366, 22.617], [9.017, 3.103, 20.873], [9.8, 3.094, 17.07], [6.501, 10.186, 18.605], [4.34, 8.338, 17.058], [5.242, 8.364, 18.849], [7.212, 2.864, 16.6], [7.815, 9.769, 17.083], [6.29, 10.117, 20.663], [2.299, 6.607, 22.268], [8.764, 3.41, 14.526], [3.841, 5.004, 17.144], [1.106, 6.465, 18.481], [10.135, 1.354, 21.168], [0.678, 3.157, 18.513], [7.54, 10.108, 22.252], [0.122, 8.324, 19.028], [1.044, 10.108, 20.687], [4.599, 3.114, 17.172], [2.042, 4.568, 17.913], [2.299, 3.105, 22.267], [2.839, 9.697, 17.662], [10.132, 4.854, 21.17], [10.362, 1.365, 14.922], [7.54, 6.607, 22.254], [2.299, 10.107, 22.268], [9.017, 10.106, 20.871], [10.224, 10.03, 17.157], [5.1, 1.286, 19.031], [6.292, 3.106, 20.665], [6.307, 3.101, 18.444], [3.363, 5.426, 15.191], [10.37, 4.961, 19.097], [7.54, 3.104, 22.254], [3.448, 8.357, 22.684], [4.879, 4.859, 21.148], [7.284, 9.495, 15.031], [6.705, 6.451, 18.625], [1.044, 3.101, 20.685], [3.763, 3.108, 20.869], [1.574, 1.85, 14.165], [3.764, 1.182, 17.204], [7.896, 8.324, 19.093], [4.878, 8.361, 21.146], [4.88, 1.359, 21.148], [8.994, 8.514, 14.902], [1.003, 8.358, 22.645], [8.686, 4.854, 22.685], [2.941, 6.932, 17.724], [10.133, 8.357, 21.17], [7.619, 1.381, 18.54], [10.263, 1.328, 19.04], [2.926, 1.293, 15.511], [1.004, 1.359, 22.645], [8.69, 1.354, 22.686], [0.816, 8.469, 12.14], [9.018, 6.606, 20.875], [3.446, 4.858, 22.683], [5.264, 10.255, 16.924], [6.57, 6.699, 15.885], [5.398, 6.362, 17.021], [0.986, 2.205, 12.262], [0.137, 7.72, 15.075], [10.073, 4.436, 12.049], [5.853, 8.13, 15.539], [2.777, 0.555, 10.473], [3.491, 3.278, 13.643], [6.846, 4.816, 13.6], [1.654, 9.227, 13.232], [9.014, 8.36, 17.646], [7.093, 5.419, 15.09], [0.051, 7.083, 16.865], [6.153, 3.445, 13.456], [1.313, 3.825, 14.588], [2.482, 0.028, 13.007], [0.323, 6.018, 12.143], [8.988, 1.877, 14.386], [8.252, 4.168, 15.981], [7.564, 4.708, 18.416]]}, "run_times": ["melt and quench of 2 cells with the learned potential PET-MAD, 64 runs (164 atoms): 2,217 to 6,527 s each on 4 vCPUs (AMD EPYC, Intel Xeon).", "r²SCAN relaxation, 128 runs (164 atoms): 104 to 839 s each on 16 vCPUs (AMD EPYC, Intel Xeon).", "HSE06 single point, 4 runs (164 atoms): 380 to 562 s each on 16 vCPUs (AMD EPYC)."]}